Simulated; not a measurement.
{"formula": "Cs2Np2S5", "space_group": "Cmce", "property": "band gap", "method": {"name": "HSE06, without phonons or spin–orbit coupling", "program": "dft", "known_error": "We have no test on such magnets, and in our tests on four magnetic dioxides of actinides HSE06 missed the measured gap by 0.3 eV on average."}, "notes": ["HSE06 with spin–orbit coupling isn't set up here for magnets.", "Spin–orbit coupling, which is left out, splits a partly filled f shell, and may change this gap markedly.", "Coordinates of k are in the reciprocal axes of the conventional cell.", "The remaining notes are on the crystal's structure and ground state.", "A partly filled 5f shell has several states in r²SCAN, and a calculation can end in one that is up to 0.1 eV per atom above the lowest, with another gap and another ranking of the magnetic orders.", "The ground state's moments on neptunium are the spins alone, without the orbital moments that spin–orbit coupling brings. The real moments on neptunium, and their order, may be quite different, or they may vanish.", "r²SCAN puts the filled 5f levels of neptunium too high and the empty ones too low, which can close a gap, and then makes its magnetic order unreliable.", "r²SCAN+rVV10 can give a metal moments that are too large, or that the real one lacks, and can choose the wrong order."], "caution": "The crystal's structure or ground state is in some doubt; see the notes after the results.", "values": {"band_gap_eV": 0.84, "gap_type": "direct", "valence_top_at": "zone-boundary point k = (1, 0, 0)", "conduction_bottom_at": "zone-boundary point k = (1, 0, 0)", "least_direct_gap_eV": 0.84, "band_gap_with_spin_orbit_eV": null}, "structure": {"cell": {"a": 16.609, "b": 7.735, "c": 7.664}, "sites": [["Cs", "8d", 0.2092, 0, 0], ["Np", "8f", 0, 0.1506, 0.3254], ["S", "4a", 0, 0, 0], ["S", "16g", 0.1013, 0.1441, 0.6441]], "relaxed_in": "r²SCAN+rVV10", "starting_structure": "a calculated one from the Open Quantum Materials Database"}, "ground_state": {"method": "r²SCAN+rVV10", "program": "dft", "energy_above_hull_meV_per_atom": 8, "band_gap_eV": 0.0, "band_gap_with_spin_orbit_eV": 0.0, "magnetic_order": "ferromagnetic", "kind_of_order_is_decided_in_this_method": false}, "notes_on_the_results": {"notes": ["Both edges belong to the majority spin.", "The structure was relaxed as a metal's, since r²SCAN+rVV10 leaves it no gap.", "The remaining notes are on the crystal's structure and ground state.", "The magnetic order is undecided, since the lowest states are too close to rank with confidence.", "The ground state's bands, in r²SCAN+rVV10, touch or overlap only slightly, and that functional can close a real gap."]}, "run_times": {"this_property": ["HSE06 single point with band energies, 3 runs (18 atoms, 36 k-points, bands at 4 k-points, spin-polarised): 12 to 15 min each on 32 vCPUs (Intel Xeon), summing to 40 min.", "PBEsol+U single point, 2 runs (18 atoms, 6 k-points, spin-polarised): 31 to 89 s each on 4 vCPUs (Intel Xeon).", "PBEsol+U search for the lowest filling of the orbitals (18 atoms, 6 k-points, spin-polarised, light settings): 3.4 min on 4 vCPUs (Intel Xeon).", "Together these used 22 vCPU-hours."]}}